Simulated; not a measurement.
{"formula": "LaC2", "space_group": "I4/mmm", "property": "relaxed structure and ground state", "method": {"name": "r²SCAN+rVV10", "program": "dft", "in_general": "The crystal is relaxed with density functional theory in a plane-wave PAW code, using r²SCAN+rVV10, with spin. That is r²SCAN, a meta-GGA functional, with the nonlocal rVV10 term for dispersion forces. DFT starts from a learned potential's guess (PET-MAD or PET-OMat) where that lies near the starting structure, and from the starting structure too where the guess goes far. A few collinear magnetic orders are tried wherever a moment survives, and the relaxation keeps the starting symmetry unless such an order lowers it. All this is at 0 K, for perfectly ordered crystals, without zero-point energy, spin–orbit coupling or a Hubbard U."}, "structure": {"cell": {"a": 3.935, "c": 6.566}, "sites": [["La", "2a", 0, 0, 0], ["C", "4e", 0, 0, 0.4019]], "relaxed_in": "r²SCAN+rVV10", "starting_structure": "a measured one from the Crystallography Open Database", "before_relaxation": {"space_group": "I4/mmm", "cell": {"a": 3.934, "c": 6.572}, "sites": [["La", "2a", 0, 0, 0], ["C", "4e", 0, 0, 0.403]]}}, "values": {"volume_Å3_per_atom": 16.95, "density_g_per_cm3": 5.32, "formation_energy_eV_per_atom": -0.331, "cohesive_energy_eV_per_atom": 6.88, "band_gap_eV": 0.0, "magnetic_order": "none"}, "measured": ["Measured at an unlisted temperature: a = 3.934 Å and c = 6.572 Å (Atoji et al., Journal of the American Chemical Society 80, 1804, 1958; COD 4124622). The relaxed volume is the same. In the measured cell, the relaxed fractional coordinates put every atom within 0.01 Å of its measured place."], "notes_on_the_results": {"notes": ["Relaxed LaC₂: space group I4/mmm, 3 atoms in the primitive cell, 16.95 Å³ per atom, 5.32 g/cm³", "Neighbours: La has 10 C (2 at 2.64 and 8 at 2.86 Å) and 4 La at 3.94 Å. C has 1 C at 1.29 Å and 5 La (1 at 2.64 and 4 at 2.86 Å).", "Formation energy: −0.331 eV per atom, from double hcp La (space group P6_3/mmc) and graphite (space group P6_3/mmc).", "Cohesive energy: 6.88 eV per atom, from free atoms. The elements' own are La 4.23, C 7.71. The calculated values leave out spin–orbit coupling.", "Magnetism: no moments. No lower state came from starting with parallel spins.", "Band gap (r²SCAN+rVV10): none, so it is a metal. The density of states at the Fermi level, averaged over about 0.1 eV, is 0.33 per eV per atom."]}, "run_times": {"this_calculation": ["r²SCAN+rVV10 single point, 4 runs (3 atoms): from 3 s (200 k-points, spin-polarised) to 5 s (600 k-points, spin-polarised, light settings) on 4 vCPUs, summing to 15 s.", "r²SCAN+rVV10 relaxation (3 atoms, 800 k-points, 6 steps): 5 s on 4 vCPUs (AMD EPYC).", "r²SCAN+rVV10 relaxation (3 atoms, 4,500 k-points, 5 steps): 7 s on 16 vCPUs (Intel Xeon).", "r²SCAN+rVV10 single point with band energies (3 atoms, 800 k-points, bands at 349 k-points): 5 s on 4 vCPUs (AMD EPYC).", "Together these used 3.5 vCPU-minutes."]}}